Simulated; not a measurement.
{"formula": "C20H42S2", "space_group": "P-1", "property": "relaxed structure and formation energy", "method": {"name": "r²SCAN+rVV10", "program": "dft", "known_error": "On molecular and organic crystals with hydrogen in our tests, none with a Hubbard U, it put 14 formation energies 0.1 eV per atom below their measured enthalpies, and made volumes 5% too small, on average. Its competing phases and elements may have used any of our builds. Put on one zero, their energies agreed within 0.13 meV per atom in nine of ten, but about one magnetic run in fifty ended in another state."}, "notes": ["The hull is built from a list of measured and predicted phases of these elements, in the same method. Most of those were relaxed by a learned potential and then loosely by DFT, which in a few left the potential's cell as it was.", "The formation energy leaves out zero-point energy, which matters with so much hydrogen.", "The cohesive energy is relative to free atoms, and not to free molecules.", "The groups are judged by their atoms' distances, and leave out bonds to metals.", "A label such as C1 counts that element's sites, in the structure's order.", "The formation energy is relative to graphite, H₂ molecules and orthorhombic S₈.", "Our list of phases has no other structure of this formula, so none was compared.", "In a crystal of molecules, the gap in r²SCAN+rVV10 was typically 35 to 45% narrower than by G₀W₀ in our tests."], "structure": {"cell": {"a": 3.978, "b": 5.195, "c": 23.574, "alpha": 86.84, "beta": 87, "gamma": 87.79}, "sites": [["C", "2i", 0.0284, 0.4631, 0.1408], ["C", "2i", 0.0458, 0.3716, 0.487], ["C", "2i", 0.08, 0.2811, 0.8338], ["C", "2i", 0.1702, 0.5031, 0.08], ["C", "2i", 0.1954, 0.4002, 0.4263], ["C", "2i", 0.2266, 0.3125, 0.7729], ["C", "2i", 0.2871, 0.1433, 0.4004], ["C", "2i", 0.3225, 0.056, 0.747], ["C", "2i", 0.4364, 0.1719, 0.3396], ["C", "2i", 0.471, 0.0849, 0.6863], ["H", "2i", 0.0197, 0.4108, 0.9479], ["H", "2i", 0.0158, 0.5097, 0.3996], ["H", "2i", 0.0435, 0.4192, 0.7464], ["H", "2i", 0.1373, 0.8432, 0.165], ["H", "2i", 0.1786, 0.7453, 0.5121], ["H", "2i", 0.1852, 0.6646, 0.8582], ["H", "2i", 0.0672, 0.0776, 0.0525], ["H", "2i", 0.0629, 0.0263, 0.4013], ["H", "2i", 0.1001, 0.937, 0.7481], ["H", "2i", 0.2189, 0.363, 0.1668], ["H", "2i", 0.2253, 0.2619, 0.5137], ["H", "2i", 0.2652, 0.1781, 0.8604], ["H", "2i", 0.2563, 0.281, 0.313], ["H", "2i", 0.2904, 0.1937, 0.6597], ["H", "2i", 0.3791, 0.6345, 0.0777], ["H", "2i", 0.4197, 0.5171, 0.4254], ["H", "2i", 0.4482, 0.4323, 0.7716], ["H", "2i", 0.3053, 0.7975, 0.3148], ["H", "2i", 0.3397, 0.7107, 0.6613], ["H", "2i", 0.4669, 0.0338, 0.427], ["H", "2i", 0.5039, 0.9487, 0.7738], ["S", "2i", 0.3504, 0.2128, 0.0487]], "relaxed_in": "r²SCAN+rVV10", "before_relaxation": {"source": "a measured one from the Crystallography Open Database", "space_group": "P-1", "cell": {"a": 4.226, "b": 5.428, "c": 23.819, "alpha": 87.43, "beta": 86.56, "gamma": 83.37}, "sites": [["C", "2i", 0.0508, 0.4761, 0.1424], ["C", "2i", 0.0616, 0.377, 0.4874], ["C", "2i", 0.0798, 0.2781, 0.8325], ["C", "2i", 0.1699, 0.5041, 0.0817], ["C", "2i", 0.184, 0.3966, 0.4265], ["C", "2i", 0.2011, 0.3018, 0.7715], ["C", "2i", 0.3073, 0.1504, 0.4012], ["C", "2i", 0.3248, 0.056, 0.746], ["C", "2i", 0.4287, 0.1702, 0.3403], ["C", "2i", 0.4467, 0.0758, 0.6851], ["H", "2i", 0.0054, 0.43, 0.9396], ["H", "2i", 0.0144, 0.4724, 0.4049], ["H", "2i", 0.0311, 0.378, 0.7502], ["H", "2i", 0.0856, 0.8272, 0.1653], ["H", "2i", 0.1111, 0.7213, 0.5095], ["H", "2i", 0.114, 0.6296, 0.8555], ["H", "2i", 0.122, 0.107, 0.05], ["H", "2i", 0.1386, 0.0483, 0.4036], ["H", "2i", 0.156, 0.9538, 0.7483], ["H", "2i", 0.2226, 0.4029, 0.1637], ["H", "2i", 0.2284, 0.3018, 0.5097], ["H", "2i", 0.251, 0.2052, 0.854], ["H", "2i", 0.2586, 0.2455, 0.3189], ["H", "2i", 0.2768, 0.1512, 0.6637], ["H", "2i", 0.3258, 0.6176, 0.0796], ["H", "2i", 0.3529, 0.4986, 0.4241], ["H", "2i", 0.3695, 0.4041, 0.7694], ["H", "2i", 0.3849, 0.8218, 0.3172], ["H", "2i", 0.403, 0.7272, 0.6621], ["H", "2i", 0.4772, 0.0748, 0.4226], ["H", "2i", 0.4946, 0.9801, 0.7675], ["S", "2i", 0.347, 0.2198, 0.0506]]}}, "values": {"formation_energy_eV_per_atom": -0.174, "energy_above_hull_meV_per_atom": 37, "cohesive_energy_eV_per_atom": 4.21, "band_gap_eV": 4.66, "gap_is_direct": false, "least_direct_gap_eV": 4.88, "density_g_per_cm3": 1.19, "volume_Å3_per_atom": 7.58, "magnetic_order": "none", "covalent_groups_of_non_metals_per_formula_unit": {"C20H42S2": 1}, "dimensions_of_bonding": 0, "is_polar": false, "nearest_neighbours_Å": {"C–H": 1.09, "H–S": 1.35}, "neighbours": {"C1, C2, C3, C5, C6, C7, C8, C9 and C10": "2 H at 1.10 Å (106° apart) and 2 C at 1.52 to 1.53 Å (C–C–C 111 to 113°)", "C4": "2 H at 1.09 Å (107° apart), 1 C at 1.52 Å and 1 S at 1.82 Å (C–C–S 115°)", "H1, H2, H3, H4, H5, H6, H8, H9, H10, H11, H12, H13, H14, H15, H16, H17, H18, H19, H20 and H21": "1 C at 1.09 to 1.10 Å", "H7": "1 S at 1.35 Å, facing 1 S at 2.91 Å (S–H···S 135°)", "S": "1 H at 1.35 Å and 1 C at 1.82 Å"}, "lowest_mixture_of_other_formulas": [{"formula": "CH4", "space_group": "I-43m", "share_of_atoms": 0.82, "formation_energy_eV_per_atom": -0.258, "structure_is_from": "the Materials Project"}, {"formula": "C", "share_of_atoms": 0.148}, {"formula": "S", "share_of_atoms": 0.031}], "energy_above_that_mixture_meV_per_atom": 37}, "measured": ["Measured at 296 K: a = 4.226 Å, b = 5.428 Å, c = 23.819 Å, α = 87.43°, β = 86.56° and γ = 83.37° (Acta Crystallographica E, 2001; COD 2200294). The relaxed volume is 10.3% smaller. In the measured cell, the relaxed fractional coordinates put every atom but H within 0.14 Å of its measured place, and every H within 0.39 Å. A measured place of H is often rough, above all where it was found with X-rays, which hardly see H and put it too near the atom that it is bonded to."], "notes_on_the_results": {"notes": ["DFT reaches this structure both by itself and after a learned potential has taken the relaxation's first steps. No distortion of lower symmetry was looked for, except any that an order of spins or orbitals brings, so the crystal may be unstable against one.", "Its volume ends 10% smaller than in the measured structure from which it began. The calculation leaves out thermal and zero-point expansion.", "The strongest bonds, judged by their lengths, form separate C₂₀H₄₂S₂ groups, and the shortest contact between those is H–H at 2.34 Å. Between atoms other than H it is S–S at 3.41 Å.", "No moments survive from a start with parallel spins.", "The band gap is indirect, from the zone-boundary point k = (0.5, 0.5, 0) to Γ. The least direct gap lies at the zone-boundary point k = (0.5, 0, 0). Here k is in the reciprocal axes of the conventional cell."]}, "run_times": {"relaxation_and_ground_state": ["The learned potential PET-MAD, first guess at the structure, which DFT may not use (64 atoms): 36 s on 4 vCPUs (AMD EPYC).", "r²SCAN+rVV10 single point, 2 runs (64 atoms, 24 k-points, spin-polarised): 10 to 13 s each on 16 vCPUs (AMD EPYC).", "r²SCAN+rVV10 relaxation, 5 runs (64 atoms): from 6 s (24 k-points, 2 steps) to 19 s (80 k-points, 2 steps) on 16 vCPUs (AMD EPYC), summing to 61 s.", "r²SCAN+rVV10 single point with band energies, 2 runs (64 atoms, 24 k-points): 9 s (bands at 42 k-points) and 12 s (bands at 82 k-points) on 16 vCPUs (AMD EPYC).", "Together these used 30 vCPU-minutes."]}}